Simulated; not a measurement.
{"formula": "Pt2B", "space_group": "P6_3/mmc", "property": "relaxed structure and ground state", "method": {"name": "r²SCAN", "program": "dft", "spin_orbit_shift_from": {"band gap": "r²SCAN+SOC", "formation energy": "r²SCAN+SOC"}, "in_general": "The crystal is relaxed with density functional theory in a plane-wave PAW code, using r²SCAN, a meta-GGA functional, with spin. DFT starts from a learned potential's guess (PET-MAD or PET-OMat) where that lies near the starting structure, and from the starting structure too where the guess goes far. A few collinear magnetic orders are tried wherever a moment survives, and the relaxation keeps the starting symmetry unless such an order lowers it. All this is at 0 K, for perfectly ordered crystals, without zero-point energy, spin–orbit coupling, a Hubbard U or long-range dispersion forces."}, "structure": {"cell": {"a": 2.928, "c": 10.333}, "sites": [["Pt", "4f", "1/3", "2/3", 0.6162], ["B", "2c", "1/3", "2/3", 0.25]], "relaxed_in": "r²SCAN", "starting_structure": "a calculated one from the Materials Project", "before_relaxation": {"space_group": "P6_3/mmc", "cell": {"a": 2.928, "c": 10.357}, "sites": [["Pt", "4f", "1/3", "2/3", 0.6162], ["B", "2c", "1/3", "2/3", 0.25]]}}, "values": {"volume_Å3_per_atom": 12.79, "density_g_per_cm3": 17.36, "formation_energy_eV_per_atom": -0.194, "cohesive_energy_eV_per_atom": 6.04, "band_gap_eV": 0.0, "formation_energy_with_spin_orbit_eV_per_atom": -0.168, "band_gap_with_spin_orbit_eV": 0.0, "magnetic_order": "none"}, "notes_on_the_results": {"notes": ["Relaxed Pt₂B: space group P6_3/mmc, 6 atoms in the primitive cell, 12.79 Å³ per atom, 17.36 g/cm³", "Neighbours: Pt has 3 B at 2.18 Å and 10 Pt (1 at 2.77, 6 at 2.93 and 3 at 2.94 Å). B has 6 Pt at 2.18 Å [BPt₆ trigonal prism].", "Formation energy: −0.194 eV per atom, from fcc Pt (space group Fm-3m) and α-rhombohedral B (space group R-3m).", "Cohesive energy: 6.04 eV per atom, from free atoms. The elements' own are Pt 5.68, B 6.19. The calculated values leave out spin–orbit coupling, which lowers the cohesive energy of this crystal by 0.38 eV per atom, to 5.66. That estimate combines the change in its formation energy with those in the elements' own cohesive energies.", "Magnetism: no moments. No lower state came from starting with parallel spins.", "Band gap (r²SCAN): none, so it is a metal. The density of states at the Fermi level, averaged over about 0.1 eV, is 0.60 per eV per atom.", "In r²SCAN it is a metal with spin–orbit coupling and without it. The coupling raises the density of states at the Fermi level by 0.01 per eV per atom, to 0.61.", "In r²SCAN the coupling raises the formation energy by 0.026 eV per atom, to −0.168."], "on_the_method": {"caveats": ["This is the hexagonal structure that was first published. A later study finds Pt₂B to be monoclinic."]}}, "run_times": {"this_calculation": ["r²SCAN single point, 5 runs (6 atoms): from 5 s (192 k-points, spin-polarised) to 10 s (1,445 k-points) on 4 vCPUs, summing to 38 s.", "r²SCAN relaxation, 2 runs (6 atoms): 13 s (676 k-points, 6 steps) and 16 s (1,445 k-points, 4 steps) on 4 vCPUs (Intel Xeon Platinum 8488C).", "r²SCAN single point with band energies (6 atoms, 676 k-points, bands at 226 k-points): 10 s on 4 vCPUs (Intel Xeon 6975P-C).", "r²SCAN single point with density of states (6 atoms, 300 k-points, 2,400-point k-mesh for the density of states): 9 s on 4 vCPUs (Intel Xeon 6975P-C).", "r²SCAN+SOC single point with density of states (6 atoms, 300 k-points, 2,400-point k-mesh for the density of states): 23 s on 4 vCPUs (Intel Xeon 6975P-C).", "Together these used 7.3 vCPU-minutes."]}}